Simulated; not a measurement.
{"film": "amorphous In–Ga–Zn oxide (In:Ga:Zn = 2:1:1)", "defect": "one H in an oxygen vacancy", "method": "Plane-wave PAW DFT in VASP 6.6.1, with the potentials In_d, Ga_d_GW, Zn, O and H, at 450 eV, in a periodic amorphous cell of about 72 metal atoms, made self-consistent at the one k-point (¼, ¼, ¼). Each run begins with a rough one in PBEsol, which in a charged cell gives a BRMIX warning, as it starts from neutral atoms. Every run is a single point at a structure that r²SCAN relaxed in our DFT code, in a cell that a learned potential had quenched. A defect's structure is a minimum from a search about one site. It needn't be the lowest there, nor its charge the stable one. The cell has one defect for about 100 O, and a uniform background cancels any charge. Its O are matched to the perfect film's by the least movement, which also names any vacant site, and a distance from the defect is from the nearest of that site and its H. r²SCAN and LAK are meta-GGAs, and HSE06 is a screened hybrid. A shift is a core electron's binding energy, as XPS sees it, less its element's mean in the perfect cell. An initial-state shift has no hole, and is that of the depth of r²SCAN's 1s level, for the metals too. A shift with the hole comes from the cost in total energy of taking an electron from one atom's O 1s, In 3d, Ga 2p or Zn 2p shell and out of the cell, while the valence electrons relax, without spin, and the atoms and the other core electrons are held. That cost less the 1s level's depth is set against its mean over eight O, or two atoms of that metal, drawn at random from the perfect cell, and the difference is added to the initial-state shift. A defect's cell is aligned with the perfect one on the levels of the half of the atoms that lie furthest from the defect. The atoms described are any hydroxyl's O, the nearest metal to any H on metal and, where electrons are trapped, the nearby metal or pair of metals whose spheres gain most s electrons in r²SCAN. Beside an H, those must also match the metals that hold the electrons in our DFT code. If that leaves no O or no metal, the most changed one is added, which is that within 4 Å whose 1s level the defect moves most, up or down. In, Ga and Zn count as bonded to O within 2.65, 2.35 and 2.5 Å, and to H within 2.45, 2.2 and 2.25, and H to O within 1.3.", "film's_making": "The film is modelled by 8 cubic, periodic and stoichiometric cells of 171 atoms, with no surface and no hydrogen of their own. A learned potential cooled each from a melt, at 10 K/ps from 1,900 to 700 K, at no pressure. r²SCAN relaxed the cells to zero pressure, though a cube keeps a shear stress of about 1 GPa, and aged them: it put a vacancy (neutral, and +2) or a proton at each O, or a hydride beside each metal atom, relaxed, undid that and relaxed again, and kept any form that was over 0.04 eV lower with no O–O or metal–metal bond. A wider search can still find lower ones. A sputtered or ALD film isn't made so, and its structure may differ.", "known_errors": "An initial-state shift can have the wrong sign beside a defect: in our first 450 or so defects, r²SCAN's hole added 0.4 to 1.0 eV at a hydroxyl, and took 0.3 to 1.0 eV from a metal with trapped electrons, 0.2 ± 0.1 from a hydride's metal and 0.1 ± 0.2 from an O beside a vacancy. Beside a charged defect that was alone, with no free carriers, the shifts would be roughly 0.2 eV higher for each positive charge and lower for each negative one, which can be 100% of them, and that isn't added. The few drawn atoms leave the zero of the shifts with a hole unsure by about 0.04 eV, or 8% of a shift of 0.5 eV. In five defects' cells, a cutoff of 600 eV or four k-points moved r²SCAN's shifts by at most 0.01 eV, or 2% of their mean size. Between gases, such shifts were within about 5% of those of PySCF with all electrons, though each metal had only two or three gases. No larger cell was tried, and no second code has repeated a film.", "lab_check": "Against hydroxyls' measured O 1s shifts in eight crystalline hydroxides and oxyhydroxides, r²SCAN's were 14% (0.16 eV) off on average, mostly too small, which passes our bar of 25%. LAK's and HSE06's were 12% off. In amorphous InGaZnO₄, ZnGa₂O₄ and ZnAl₂O₄, seven separations of O 1s from a metal's line, less the same in that metal's own oxide, were 92% (0.23 eV) off in r²SCAN, which misses that bar, though the sources themselves scatter by 0.1 to 0.3 eV. The shifts of metal–metal bonds in GaSe and InSe had the right sign and were 33% too small, but are too few for a test. No shift at a vacancy or a hydride was checked.", "series": "XPS shifts: single H atoms in oxygen vacancies in amorphous In–Ga–Zn oxide (In:Ga:Zn = 2:1:1)", "cell": {"name": "cell 3, site 146", "atoms_with_no_defect": "In36 Ga18 Zn18 O99", "side_Å": 13.0, "film's_density_g/cm³": 6.1}, "charge": "−1", "hydrogen_is": "H on metal", "metals_about_the_vacant_site_in_the_perfect_film": "InGaZn", "atoms_within_4_Å_of_the_defect_or_described_below,_by_their_numbers_in_this_cell,_xyz_in_Å": "the vacant site: -0.06 -0.21 -0.49; H 170: 0.00 0.00 0.00; Zn 64: 1.60 -0.50 0.30; Ga 46: -1.21 -0.21 1.57; In 4: -0.56 1.88 -0.86; O 102: -1.19 -2.57 -0.71; O 112: -0.15 2.36 1.29; O 128: 1.29 -2.16 1.42; O 141: 0.05 0.06 2.92; O 90: 2.55 -1.50 -1.14; O 136: -0.55 1.40 -2.99; Ga 44: -1.00 -2.26 -2.50; O 135: 3.05 0.77 0.24; O 159: -1.66 -2.03 1.86; O 161: -2.59 1.74 -0.98; O 147: 1.35 2.75 -1.15; O 83: 0.30 -1.44 -3.54; Ga 45: -3.19 0.84 0.50; Zn 56: -0.33 -3.37 0.93; Zn 70: 2.08 -3.12 -0.21; O 84: 2.55 0.87 -2.95; O 76: -2.47 -1.31 -3.13; In 19: 1.30 1.79 3.11; In 18: -3.16 -2.38 0.11; In 9: 2.42 -1.30 -3.25; O 82: -3.93 -0.60 -0.51; Ga 42: 1.11 1.67 -3.71", "about_this_form": ["A wider search in r²SCAN has since found a lower form at this site and charge.", "Its H is bonded as at charge +1, and metals nearby trap the two further electrons. Except in Ga-rich films with no In, such forms nearly always lie over their site's form at +1 in HSE06, even with the Fermi level at the conduction edge.", "The film doesn't go back once this defect is undone, so its changes include a lasting rearrangement."], "atoms": [{"line": "O 1s of atom 102", "is": "the most changed O within 4 Å", "neighbours_(and_how_many_O_each_metal_has)": "Ga at 1.82 Å (4 O), Zn at 2.02 Å (5 O), In at 2.14 Å (6 O)", "from_the_defect_Å": 2.63, "in_the_perfect_film": "Ga at 1.87 Å (4 O), Zn at 2.04 Å (5 O), Ga at 2.21 Å (5 O), In at 2.31 Å (6 O)", "moved_from_there_Å": 0.35, "initial-state_shift_in_r²SCAN_eV": -0.35, "of_which_the_change_from_the_perfect_film_eV": -0.53, "shift_with_the_hole_eV": {"r²SCAN": -0.16, "LAK": -0.15, "HSE06": -0.2}}, {"line": "Zn 2p of atom 64", "is": "the nearest metal to an H on metal", "neighbours": "O at 1.93, 2.00 and 2.02 Å; H at 1.70 Å; nearest metal Zn at 2.72 Å", "from_the_defect_Å": 1.7, "in_the_perfect_film": "O at 1.86, 1.91, 1.98 and 2.11 Å; nearest metal Zn at 2.72 Å", "moved_from_there_Å": 1.2, "initial-state_shift_in_r²SCAN_eV": 0.56, "of_which_the_change_from_the_perfect_film_eV": 0.5, "shift_with_the_hole_eV": {"r²SCAN": 0.21, "LAK": 0.2, "HSE06": 0.22}}, {"line": "Ga 2p of atom 46", "is": "a metal with a share of the trapped electrons", "neighbours": "O at 1.86 and 1.90 Å; H at 1.99 Å; nearest metal Ga at 2.48 Å", "from_the_defect_Å": 1.99, "in_the_perfect_film": "O at 1.84, 1.87, 1.92, 1.99 and 2.21 Å; nearest metal Zn at 2.94 Å", "moved_from_there_Å": 1.25, "s_electrons_gained_in_r²SCAN": 0.18, "initial-state_shift_in_r²SCAN_eV": 0.62, "of_which_the_change_from_the_perfect_film_eV": 0.45, "shift_with_the_hole_eV": {"r²SCAN": 0.02, "LAK": 0.04, "HSE06": 0.03}}, {"line": "Ga 2p of atom 45", "is": "a metal with a share of the trapped electrons", "neighbours": "O at 1.82, 1.83 and 1.91 Å; nearest metal Ga at 2.48 Å", "from_the_defect_Å": 3.33, "in_the_perfect_film": "O at 1.84, 1.85, 1.85 and 1.86 Å; nearest metal In at 2.98 Å", "moved_from_there_Å": 1.74, "s_electrons_gained_in_r²SCAN": 0.07, "initial-state_shift_in_r²SCAN_eV": -0.13, "of_which_the_change_from_the_perfect_film_eV": 0.03, "shift_with_the_hole_eV": {"r²SCAN": -0.59, "LAK": -0.66, "HSE06": -0.64}}], "other_atoms_within_4_Å": {"columns": "the atom (and its neighbours), its distance from the defect in Å, its initial-state shift in r²SCAN, and the change in that from the perfect film, in eV", "rows": ["In 4 (5 O and 1 H, was 6 O) 2.14 -0.15 0.53", "O 112 (In4) 2.69 -0.36 0.04", "O 128 (InZn3, was InGaZn2) 2.88 0.02 -0.28", "O 141 (In3Ga) 2.92 0.53 0.30", "O 90 (InZn3) 2.99 -0.24 -0.27", "O 136 (InGaZn) 3.01 -0.26 -0.05", "Ga 44 (4 O) 3.02 -0.03 -0.45", "O 135 (InGaZn2) 3.15 -0.41 -0.07", "O 159 (InGaZn2, was In2GaZn) 3.21 -0.19 -0.40", "O 161 (InGaZn2, was InGaZn) 3.23 -0.47 0.06", "O 147 (In4) 3.27 0.03 0.01", "O 83 (In2Ga, was In2Ga2) 3.31 -0.26 -0.15", "Zn 56 (5 O) 3.48 -0.23 -0.25", "Zn 70 (4 O) 3.62 -0.20 -0.27", "O 84 (In3Ga, was In2GaZn) 3.74 -0.12 -0.40", "O 76 (GaZn3) 3.74 0.10 -0.39", "In 19 (6 O, was 5 O) 3.82 0.43 0.25", "In 18 (6 O) 3.84 -0.16 -0.35", "In 9 (6 O) 3.87 -0.80 -0.20", "O 82 (InGaZn, was In2Zn) 3.89 -0.52 -0.21", "Ga 42 (4 O) 3.90 0.05 -0.17"]}, "initial-state_shifts_in_r²SCAN_of_the_cell's_98_O": {"mean_change_from_the_perfect_film_of_the_14_within_4_Å_eV": -0.17, "greatest_eV": {"here": 1.05, "at_the_same_sites_in_the_perfect_film": 0.96}, "number_over_+0.8_eV": {"here": 1, "at_the_same_sites_in_the_perfect_film": 1}}, "rough_addition_to_the_shifts_beside_the_defect_if_it_were_alone,_with_no_background_or_free_carriers,_as_a_point_charge_in_the_film's_calculated_static_permittivity_eV": -0.19, "mean_seconds_for_one_hole_on_16_vCPUs,_with_the_last_two_starting_from_r²SCAN's_orbitals": {"the start in PBEsol": 243, "r²SCAN": 400, "LAK": 553, "HSE06": 2676}, "run_times": ["r²SCAN ground state, with core levels and field gradients, in VASP, 2 runs (171 atoms): 623 to 800 s each on 16 vCPUs (AMD EPYC, Intel Xeon).", "single points with a core hole in r²SCAN, then LAK, then HSE06, in VASP, 4 runs (171 atoms): 2,682 to 4,498 s each on 16 vCPUs (AMD EPYC, Intel Xeon).", "LAK ground state, with core levels and field gradients, in VASP (171 atoms): 1,365 s on 16 vCPUs (AMD EPYC).", "HSE06 ground state, with core levels and field gradients, in VASP (171 atoms): 3,694 s on 16 vCPUs (Intel Xeon)."]}